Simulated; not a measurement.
{"formula": "Y3Al5O12", "space_group": "Ia-3d", "property": "point defect", "of": {"defect": "interstitial O"}, "method": {"name": "HSE06 supercell at one k-point, with the atoms relaxed from where r²SCAN left them after a search in PBEsol, and corrected for its size", "program": "VASP 6.6.1, with our DFT code for the band gap and the permittivities, and pydefect 0.10.1 for the correction", "known_error": "This sort of defect wasn't checked systematically, but donors' levels deeper than 0.1 eV were 0.3 eV from measured ones on average, and anion vacancies' 0.5 eV; those tests had no relaxation in the hybrid."}, "notes": ["Each charge's spin was chosen in PBEsol, at a k-point that splits degenerate levels, so a higher one may be the true one. Only its likeliest places were calculated, so a lower one may have been missed. Only the nearest neighbours are listed, so longer bonds may be left out.", "The remaining notes are on the crystal's structure and ground state.", "The gap in r²SCAN is typically 20 to 30% too narrow, by our tests."], "caution": "Some of these results are doubtful; see the notes after them.", "values": {"host_band_gap_eV": 6.31, "stable_charges": [2, 1, 0, -2], "transition_levels": [{"charges": "+2/+1", "above_valence_band_eV": 0.06, "below_conduction_band_eV": 6.25}, {"charges": "+1/0", "above_valence_band_eV": 1.01, "below_conduction_band_eV": 5.3}, {"charges": "0/-2", "above_valence_band_eV": 3.57, "below_conduction_band_eV": 2.74}]}, "structure": {"cell": {"a": 12.01}, "sites": [["Y", "24c", 0.125, 0, 0.25], ["Al", "16a", 0, 0, 0], ["Al", "24d", 0.375, 0, 0.25], ["O", "96h", 0.0307, 0.0504, 0.6489]], "relaxed_in": "r²SCAN", "starting_structure": "a measured one from the Crystallography Open Database"}, "ground_state": {"method": "r²SCAN", "program": "our DFT code", "energy_above_hull_meV_per_atom": 0, "magnetic_order": "none"}, "notes_on_the_results": {"notes": ["Charges from +2 to −2 were calculated, in a supercell of 80 atoms whose images lie 10.4 Å apart. There, at one mean-value k-point, away from Γ, VASP relaxed 23 defect structures with PBEsol, and then, with r²SCAN, the best at each charge that the defect held. A relaxation stops, often at its first step in the second functional, once it is predicted to gain under 4 meV more in the first or 8 meV in the second, and that gain is counted. One that runs out of steps may have up to 50 meV left. The size correction (after Kumagai and Oba) uses a static permittivity of 11.1.", "VASP then relaxed the perfect cell and five of the defect's structures in HSE06, on the same lattice. The perfect cell's atoms moved by up to 0.01 Å, which gained 0.02 eV, and the defect's structures were given the same moves beforehand. The valence-band top is the perfect cell's highest level, moved by r²SCAN's step from its k-point to the true top. The gap of 6.31 eV is HSE06's by our DFT code on r²SCAN's structure, plus the 0.05 eV by which relaxing widened it at the cell's k-point.", "With r²SCAN, VASP also ran the states that are stable or nearly so in a larger supercell, of 160 atoms whose images lie 12.0 Å apart, but at a charge of +2, a filled level lies too near an empty one there to be sure that it holds its electrons. So they all keep the first cell's energies, of which that state's is less sure than usual.", "As the Fermi level rises through the gap, the defect's charge goes from +2 to +1, then 0, then −2. (+2/+1) lies 0.06 eV above the valence-band top and 6.25 eV below the conduction-band bottom. (+1/0) lies 1.01 eV above the valence-band top and 5.30 eV below the conduction-band bottom. (0/−2) lies 3.57 eV above the valence-band top and 2.74 eV below the conduction-band bottom. It takes more than one electron at once (negative U), and there the charge −1 lies 0.22 eV higher.", "Counting from the valence-band top, the study from r²SCAN's energies, in HSE06's gap of 6.26 eV on r²SCAN's structure, has (+1/0) at 1.14 eV; (0/−2) at 3.53 eV.", "At a charge of −2, it has 2 Al at 1.77 Å and 2 Y at 2.28 Å. At a charge of 0, it has 1 O at 1.45 Å. At a charge of +1, with one unpaired electron and 61% of the atoms' spin on one O, it has 1 O at 1.46 Å. At a charge of +2, it has 2 O at 1.40 to 1.44 Å.", "The defect's own relaxation in HSE06 gained 1.08 eV at +2, 0.20 eV at +1, 0.06 eV at 0, 0.01 eV at −1 and 0.01 eV at −2.", "The following capture's numbers are only for information, and aren't settled, since one of its two states isn't counted as stable. At a charge of −2 the defect can capture a hole from the valence-band top, which frees 3.35 eV. The atoms then move, by 4.3 amu^½ Å in mass-weighted distance, and give 1.65 eV to phonons, so the emission peaks at 1.69 eV. Of that relaxation, 0.43 eV is the correction for the cell's size, mostly for the ions' polarisation beyond it. The motion and its forces are only those within the cell. By the forces that set off that motion, the phonons' mean energy is 53 meV, and so the Huang–Rhys factor is 31. That makes the band 0.70 eV wide at half its height in the cold, and 0.79 eV at 300 K. The two states' parabolas cross 0.43 eV up, which is the classical barrier to capture without light. Any error in HSE06's gap passes into these energies. This capture is at the level (−1/−2), 3.35 eV above the valence-band top and 2.96 eV below the conduction-band bottom. That isn't among the levels above, since the state at a charge of −1 misses being stable by 0.22 eV where it comes nearest. In that state, with one unpaired electron and 83% of the atoms' spin on two O, it has 1 Al at 1.82 Å, 1 O at 1.98 Å and 2 Y at 2.19 to 2.26 Å, and one O atom has moved 0.8 Å away from it.", "That near the valence-band top, and at so high a charge, (+2/+1) may not lie in the gap at all, given the error of the correction for the cell's size.", "In the study in r²SCAN, the last hole at a charge of +2 is bound hardly more deeply, if at all, than one that traps itself in the perfect crystal, which gains 0.69 eV with its self-interaction avoided. So it may belong or pass to the host, and that charge may not be stable. HSE06 often makes so wide a gap too narrow, by a few tenths of an eV or, in the widest, by over 2 eV, so levels may lie further from one edge or both than is given, and one just inside the true gap may be missed."]}, "run_times": {"this_property": ["Our DFT code, r²SCAN single point (80 atoms, 3×3×3 k-mesh): 9 s on 16 vCPUs (AMD EPYC).", "Our DFT code, HSE06 single point with band energies (80 atoms, 2×2×2 k-mesh, bands at 1 k-point): 2.5 min on 32 vCPUs (AMD EPYC).", "Our DFT code, r²SCAN single point with band energies (80 atoms, 3×3×3 k-mesh, bands at 4 k-points): 14 s on 16 vCPUs (AMD EPYC).", "Our DFT code, r²SCAN DFPT Γ-point phonons, permittivity and Born charges with their ground state (80 atoms, 3×3×3 k-mesh, further k-points of its own for the field's response): 4.8 min on 16 vCPUs (AMD EPYC).", "pydefect, finite-size charge corrections, 30 runs: 1 to 3 s each on 4 vCPUs, summing to 61 s.", "Its runs, timed or not, include those on the perfect crystal, and the semilocal search for the defect's structures."]}}